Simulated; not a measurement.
{"material": "amorphous Si₇₃C₂₇ at 2.516 g/cm³", "family": "covalent amorphous films", "design": {"base": "Si", "second": "C", "second_percent": 27, "third": null, "third_percent": 0, "fourth": null, "fourth_percent": 0, "packing": 103}, "nominal_atomic_percent": {"C": 27.0, "Si": 73.0}, "method": "One cell of this glass, which learned potentials quenched from the melt and DFT then relaxed. One cell's values scatter about the glass's. Springs hindered gas molecules from forming while it was hot, and where there is Si they also hinder any O from bonding to C or H. The density is an input. So fast a quench leaves far more dangling bonds than a real film has, and the composition may really crystallise or unmix. VASP then calculated the cells in r²SCAN+rVV10 at one k-point, without spin. A cell counts as relaxed if no force is over 0.15 eV/Å. A learned potential proposes how the ions follow a strain or a field, and directions in which it slides are pinned. That can leave one cell's modulus a fifth too high. The moduli are Voigt's averages, an upper bound. Neighbours are counted within 0.4 Å of the sum of their covalent radii but not across four-membered rings, and their means are over the atoms other than hydrogen. The mean bond length averages each kind of bond's median, and leaves out bonds to hydrogen. The formation energy is from the elements' crystals and molecules, whose runs had their own cutoff and k-meshes, with no correction. The electrons' responses are plain r²SCAN's. The spectrum is of independent electrons on a finer mesh, with the empty bands raised by HSE06's shift. The index is at 633 nm, from ε∞ in a finite field, with that spectrum's dispersion. A defect's absorption can pull a cell's index below √ε∞.", "check_against_measurements": {"summary": "Against measurements on deposited films, at their measured densities, this method's mean error, and its root-mean-square error in a change, were: Young's modulus 15% high and 31% (9 cases, and 4 with no value); index 31% high and 76% (10 cases, and 7 with no value); dielectric constant κ 4% low and 23% (13 cases, and 1 with no value). Over amorphous materials of all sorts, they were 1% high and 2% for 50 bond lengths, and 1% high and 13% for 53 coordination numbers. The index did no better than predicting no change. No formation energy or thermal conductivity was compared.", "properties": {"Young's modulus": {"bar": "missed, with an error in a change of 31%, against a bar of 22% and 143% for predicting no change", "least_change_taken_as_resolved": "37%"}, "dielectric constant κ": {"bar": "missed, with an error in a change of 23%, against a bar of 15% and 40% for predicting no change", "least_change_taken_as_resolved": "27%"}, "mean bond length": {"bar": "missed, with an error in a change of 2.7% among films, against a bar of 2% and 22% for predicting no change", "least_change_taken_as_resolved": "4%"}, "mean coordination number": {"bar": "missed, with an error in a change of 13% (15% among films), against a bar of 10% and 69% for predicting no change", "least_change_taken_as_resolved": "17%"}}, "failed": {"refractive index": "an error in a change of 76%, against a bar of 3.5% and 18% for predicting no change"}}, "atoms_in_the_cell": {"C": 27, "Si": 73}, "density_g_per_cm3": 2.516, "youngs_modulus_gpa": 157.943, "mean_coordination": 4.0, "mean_bond_length_angstrom": 2.136, "formation_energy_ev_per_atom": 0.256, "pressure_gpa": -2.99, "static_dielectric_constant": 19.025, "refractive_index": 3.689, "bulk_modulus_gpa": 92.1, "shear_modulus_gpa": 65.041, "electronic_dielectric_constant": 15.925, "hse06_gap_between_levels_at_gamma_ev": 0.584, "failures": [], "structure_from_the_learned_potential": {"cubic_cell_side_angstrom": 11.615, "positions_angstrom": {"C": [[2.873, 8.928, 0.729], [6.805, 0.573, 4.193], [9.34, 6.516, 0.744], [10.236, 5.719, 9.471], [0.507, 5.502, 0.392], [10.898, 5.988, 3.372], [5.639, 5.274, 10.804], [9.316, 9.578, 0.317], [4.983, 10.603, 10.181], [8.299, 3.93, 10.807], [11.608, 10.989, 11.179], [5.158, 6.91, 1.592], [7.284, 4.732, 2.097], [0.177, 2.418, 10.989], [0.255, 8.551, 2.016], [4.967, 1.331, 8.094], [1.672, 3.021, 1.476], [2.849, 3.83, 10.324], [3.0, 6.808, 10.839], [2.443, 6.102, 2.436], [0.054, 8.088, 10.66], [10.099, 3.587, 1.643], [4.438, 3.866, 1.347], [2.196, 9.713, 9.362], [5.604, 2.135, 11.06], [2.895, 4.004, 4.197], [2.859, 0.882, 10.761]], "Si": [[8.46, 5.343, 5.744], [4.752, 6.836, 10.181], [4.79, 7.664, 7.965], [4.942, 2.054, 1.24], [9.436, 6.912, 2.601], [2.671, 6.976, 6.253], [1.4, 1.264, 2.119], [2.014, 2.472, 11.251], [10.608, 6.475, 5.261], [3.978, 9.769, 8.77], [6.439, 10.677, 5.295], [7.318, 3.196, 3.182], [1.957, 8.384, 10.687], [0.911, 9.863, 7.956], [2.264, 3.644, 8.546], [7.215, 5.168, 9.844], [11.198, 9.274, 0.387], [9.471, 4.007, 9.292], [7.2, 8.426, 8.007], [2.734, 10.063, 4.215], [0.083, 3.723, 0.742], [3.36, 7.115, 1.111], [8.787, 7.101, 9.265], [1.846, 9.502, 2.147], [6.633, 10.421, 9.231], [4.652, 0.875, 9.983], [8.442, 0.497, 7.191], [6.565, 2.087, 7.203], [3.275, 0.398, 0.96], [2.85, 4.169, 2.297], [10.817, 6.447, 11.122], [8.328, 0.483, 9.546], [11.49, 2.672, 9.178], [8.401, 7.925, 11.49], [1.392, 8.957, 5.855], [1.851, 5.418, 10.625], [9.857, 10.592, 10.386], [9.237, 1.869, 1.42], [10.365, 8.946, 3.155], [9.086, 3.357, 4.746], [0.644, 6.518, 2.127], [1.125, 0.941, 7.948], [3.367, 1.995, 7.311], [3.318, 5.919, 4.19], [5.051, 9.33, 3.961], [8.645, 0.582, 3.346], [8.768, 4.711, 0.881], [5.731, 5.199, 1.158], [10.538, 8.836, 5.464], [6.019, 2.173, 4.867], [6.211, 9.967, 1.981], [6.317, 0.661, 2.416], [5.254, 11.184, 7.359], [9.812, 1.246, 5.401], [11.268, 0.936, 0.492], [4.578, 3.775, 11.011], [1.076, 3.747, 4.885], [0.334, 5.241, 8.726], [0.517, 1.531, 5.721], [5.339, 7.02, 3.483], [7.632, 4.203, 7.72], [7.58, 2.191, 11.077], [4.422, 10.031, 0.313], [2.145, 0.73, 4.268], [8.353, 9.806, 6.416], [6.032, 8.055, 0.354], [0.789, 5.537, 6.473], [7.482, 6.015, 3.59], [1.543, 11.327, 10.087], [10.748, 4.125, 3.378], [10.704, 8.8, 9.111], [8.686, 10.138, 2.044], [3.658, 2.425, 4.94]]}}, "structure_relaxed_by_dft": {"cubic_cell_side_angstrom": 11.615, "positions_angstrom": {"C": [[2.963, 8.867, 0.679], [6.819, 0.601, 4.333], [9.321, 6.52, 0.739], [10.185, 5.698, 9.489], [0.504, 5.551, 0.401], [10.903, 6.031, 3.372], [5.619, 5.172, 10.824], [9.305, 9.567, 0.25], [5.018, 10.547, 10.172], [8.269, 3.856, 10.848], [11.615, 10.997, 11.138], [5.184, 6.865, 1.553], [7.286, 4.71, 2.136], [0.193, 2.464, 10.972], [0.302, 8.671, 1.977], [4.968, 1.269, 8.126], [1.637, 3.106, 1.483], [2.855, 3.79, 10.337], [3.008, 6.752, 10.795], [2.455, 6.135, 2.443], [0.068, 8.084, 10.614], [10.109, 3.587, 1.648], [4.393, 3.818, 1.391], [2.229, 9.676, 9.336], [5.55, 2.024, 11.166], [2.889, 4.045, 4.234], [2.828, 0.811, 10.793]], "Si": [[8.467, 5.317, 5.728], [4.753, 6.713, 10.148], [4.804, 7.616, 7.966], [4.748, 1.958, 1.326], [9.445, 6.95, 2.586], [2.615, 7.042, 6.223], [1.315, 1.388, 2.13], [2.017, 2.448, 11.281], [10.613, 6.496, 5.264], [4.013, 9.735, 8.759], [6.446, 10.661, 5.33], [7.245, 3.149, 3.189], [1.997, 8.345, 10.66], [0.913, 9.86, 7.969], [2.5, 3.859, 8.481], [7.182, 5.083, 9.861], [11.208, 9.276, 0.334], [9.436, 3.966, 9.335], [7.232, 8.364, 8.0], [2.768, 10.098, 4.16], [0.075, 3.776, 0.721], [3.388, 7.075, 1.065], [8.692, 6.973, 9.306], [1.964, 9.68, 2.001], [6.672, 10.355, 9.215], [4.631, 0.803, 10.036], [8.414, 0.503, 7.229], [6.555, 2.083, 7.269], [3.042, 0.267, 1.045], [2.824, 4.204, 2.324], [10.808, 6.457, 11.112], [8.332, 0.454, 9.572], [11.513, 2.758, 9.164], [8.377, 7.911, 11.468], [1.367, 9.076, 5.821], [1.832, 5.385, 10.612], [9.879, 10.565, 10.321], [9.326, 1.809, 1.423], [10.353, 9.025, 3.068], [9.052, 3.335, 4.692], [0.664, 6.579, 2.121], [1.158, 1.034, 7.94], [3.396, 2.032, 7.373], [3.322, 5.976, 4.187], [5.085, 9.405, 3.898], [8.675, 0.616, 3.392], [8.761, 4.693, 0.897], [5.718, 5.13, 1.188], [10.52, 8.866, 5.381], [6.01, 2.211, 4.973], [6.195, 10.278, 1.946], [6.334, 0.95, 2.576], [5.318, 11.132, 7.386], [9.805, 1.257, 5.436], [11.275, 0.961, 0.432], [4.554, 3.695, 11.074], [1.063, 3.77, 4.909], [0.305, 5.182, 8.75], [0.52, 1.512, 5.705], [5.356, 7.068, 3.434], [7.624, 4.173, 7.741], [7.54, 2.122, 11.159], [4.581, 9.873, 0.278], [2.148, 0.759, 4.232], [8.391, 9.784, 6.434], [6.007, 7.944, 0.207], [0.778, 5.558, 6.513], [7.501, 6.053, 3.591], [1.55, 11.285, 10.061], [10.748, 4.149, 3.383], [10.707, 8.769, 9.025], [8.647, 10.191, 1.974], [3.656, 2.444, 4.982]]}}, "run_times": ["melt and quenches on learned NEPs in LAMMPS, and an anneal on PET-MAD-S 1.6, 6 runs (100 atoms): 2,576 to 4,542 s each on 4 vCPUs (AMD EPYC, Intel Xeon).", "r²SCAN+rVV10 relaxation in VASP, 6 runs (100 atoms): 361 to 1,275 s each on 16 vCPUs (AMD EPYC, Intel Xeon).", "r²SCAN response to a field in VASP, 4 runs (100 atoms): 928 to 3,853 s each on 16 vCPUs (AMD EPYC, Intel Xeon).", "r²SCAN+rVV10 force constants in VASP, 4 runs (100 atoms): 454 to 667 s each on 16 vCPUs (AMD EPYC, Intel Xeon).", "r²SCAN+rVV10 elastic constants in VASP, 6 runs (100 atoms): 649 to 1,402 s each on 16 vCPUs (AMD EPYC, Intel Xeon).", "HSE06 levels in VASP, 4 runs (100 atoms): 87 to 133 s each on 16 vCPUs (AMD EPYC, Intel Xeon).", "r²SCAN optical spectrum in VASP, 4 runs (100 atoms): 278 to 524 s each on 16 vCPUs (AMD EPYC, Intel Xeon)."]}